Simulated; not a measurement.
{"formula": "Pr(SO4)(OH)", "space_group": "P2_1/c", "property": "band gap under pressure", "method": {"name": "r²SCAN, from cells of slightly less and more volume with the shape and atoms relaxed, at 0 K", "program": "our DFT code", "known_error": "In our tests of r²SCAN on nine mostly stiff crystals without moments, the gap's dE/d ln V was on average 1.0 eV from the measured one and its dE/dP 7 meV per GPa, though a soft crystal's error per GPa can be many times that; none of those tests used our PAW files with 4f in the core."}, "notes": ["With 4f held in the core, the band edges are those of the other electrons, and the real crystal may have a 4f level between them.", "The remaining notes are on the crystal's structure and ground state.", "Pr is calculated as trivalent, with its 4f electrons held in the core, so their moment and levels are left out. Its PAW file is pslibrary's, regenerated with an added f projector that was set by agreement with VASP.", "Pr's filled 4f level can really lie above the anions' bands, and narrow the gap greatly.", "The gap in r²SCAN is usually too narrow, unless a real 4f level lies inside it."], "caution": "Some of these results are doubtful; see the notes after them.", "values": {"gap_slope_with_pressure_meV_per_GPa": 11.9, "gap_slope_with_log_volume_eV": -1.02, "least_direct_gap_slope_with_log_volume_eV": null, "hydrostatic_bulk_modulus_GPa": 85.5}, "structure": {"cell": {"a": 4.52, "b": 12.578, "c": 7.091, "beta": 111.38}, "sites": [["Pr", "4e", 0.1636, 0.0653, 0.3017], ["H", "4e", 0.2096, 0.6542, 0.972], ["S", "4e", 0.4031, 0.1448, 0.8857], ["O", "4e", 0.198, 0.0688, 0.9482], ["O", "4e", 0.2254, 0.2438, 0.816], ["O", "4e", 0.2368, 0.586, 0.0402], ["O", "4e", 0.3055, 0.6653, 0.441], ["O", "4e", 0.4696, 0.0953, 0.7162]], "relaxed_in": "r²SCAN", "starting_structure": "a measured one from the Crystallography Open Database"}, "ground_state": {"method": "r²SCAN", "program": "our DFT code", "energy_above_hull_meV_per_atom": 0, "band_gap_eV": 6.15, "magnetic_order_without_4f_moments": "none"}, "notes_on_the_results": {"notes": ["With 2% less and more volume (steps of 0.02 in ln V), and the shape and atoms relaxed, the pressure changes by +1.82 and −1.60 GPa, which is a bulk modulus of 85.5 GPa. Each 1% of volume changes a by 0.28%, b by 0.30% and c by 0.39%, and the angles too.", "The r²SCAN gap changes by +17 meV when squeezed and by −23 meV when stretched, so dE/d ln V is −1.02 eV and dE/dP is 11.9 meV per GPa.", "The least direct gap changes by +52 meV when squeezed and by −65 meV when stretched. Those make no single slope. The squeezed side alone gives a dE/d ln V of −2.58 eV and the stretched side −3.25, and neither counts as a result."]}, "run_times": {"this_property": ["Our DFT code, r²SCAN relaxation in a fixed cell, 9 runs (32 atoms, 96 k-points): from 24 s (4 steps) to 44 s (6 steps) on 16 vCPUs, summing to 4.8 min.", "Our DFT code, r²SCAN single point with band energies, 3 runs (32 atoms, 24 k-points, bands at 35 k-points): 9 to 12 s each on 16 vCPUs (AMD EPYC), summing to 31 s.", "Together these used 85 vCPU-minutes."]}}